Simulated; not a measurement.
{"formula": "TlAgOsCl6", "space_group": "C2", "property": "magnetic ordering temperature, exchange couplings and magnons", "method": {"name": "r²SCAN+rVV10 fit to collinear orders' energies, with a classical Monte Carlo", "program": "The DFT code and UppASD 6.0.2", "known_error": "On insulators in our tests, it came within a quarter of the measured ordering temperature for 8 of 17, and was mostly too high."}, "notes": ["These values belong to the calculated collinear order, which may well not be the real one, and another order would have others.", "The couplings are from the energies of collinear orders, with the relaxed crystal held. 13 runs were made, in cells of up to 36 atoms. The k-meshes have 24 to 40 points.", "The model leaves out anisotropy, which can hold a collinear order against a small gain.", "The Curie–Weiss temperature is much rougher than an ordering temperature, and can have the wrong sign where couplings compete.", "A coupling's neighbours are the number of such pairs that an atom of its first site has, on average.", "With the same couplings, quantum spins S would have mean-field and Curie–Weiss temperatures (S + 1)/S times as large as these classical ones.", "The values leave out spin–orbit coupling.", "The remaining notes are on the crystal's structure and ground state.", "Without a U, the gap in r²SCAN+rVV10 of a compound with moments on an open d shell can be several times too narrow.", "The magnetic orders were compared without spin–orbit coupling, which is strong on Os, and can change which is lowest.", "r²SCAN+rVV10 can choose the wrong magnetic order, or give one to a crystal that really has none."], "caution": "Some of these results are doubtful; see the notes after them.", "values": {"neel_temperature_K": null, "mean_field_temperature_K": null, "curie_weiss_temperature_K": -74, "model_keeps_the_order": false, "magnon_bandwidth_meV": null, "mean_spins_with_what_they_induce_μB": {"Os": 2.0}, "chief_couplings": [{"pair": "Os–Os", "distance_Å": 6.34, "neighbours": 2, "spins": "parallel", "J_meV": -0.42}, {"pair": "Os–Os", "distance_Å": 6.42, "neighbours": 4, "spins": "opposed", "J_meV": -3.93}, {"pair": "Os–Os", "distance_Å": 7.23, "neighbours": 2, "spins": "parallel", "J_meV": -0.11}, {"pair": "Os–Os", "distance_Å": 8.83, "neighbours": 4, "spins": "opposed", "J_meV": -0.04}, {"pair": "Os–Os", "distance_Å": 9.24, "neighbours": 2, "spins": "parallel", "J_meV": -1.05}]}, "structure": {"cell": {"a": 7.227, "b": 10.62, "c": 6.337, "beta": 94.36}, "sites": [["Tl", "2a", 0, 0, 0], ["Ag", "2b", 0, 0.7212, 0.5], ["Os", "2b", 0, 0.3442, 0.5], ["Cl", "4c", 0.1434, 0.5037, 0.7042], ["Cl", "4c", 0.1685, 0.1952, 0.7048], ["Cl", "4c", 0.2373, 0.3363, 0.2664]], "relaxed_in": "r²SCAN+rVV10", "starting_structure": "a calculated one from the Alexandria database"}, "ground_state": {"method": "r²SCAN+rVV10", "program": "dft", "energy_above_hull_meV_per_atom": 69, "magnetic_order": "antiferromagnetic"}, "notes_on_the_results": {"notes": ["They are fitted to E = −Σ J e·e over pairs of unit vectors, so a positive J favours parallel spins. There are 5 couplings, out to 9.2 Å, which take in those of longer bonds. The fit has no separate term for one bond within that reach, at 9.21 Å, so its coupling is either missing or taken in by others. The fit misses the energies by 0.07 meV per spin, where those energies span 19 meV per spin. One of the orders lies 2.7 meV per spin below the calculated order.", "All of one atom's couplings add up to: Os +12.7 meV. In such a sum each counts as positive where it favours this order. In the model, parallel spins lie 16 meV per spin above this order, with the structure held.", "Cooled in UppASD, the model ends in another collinear order, 2.8 meV per spin below this order. That gain is 30.2% of the cooled state's energy. In that state the Os–Os pairs at 6.34 Å that are parallel in this order have a mean cosine of −1.00, and the Os–Os pairs at 9.24 Å that are parallel in this order have a mean cosine of −1.00.", "In a classical Monte Carlo (UppASD) the cooled state orders at 49 K, against 71 K in mean field. Since that state isn't the collinear order that was calculated, neither of its temperatures is given as a value.", "The remaining notes are on the crystal's structure and ground state.", "The crystal's relaxation began in space group P312 with 9 atoms in the primitive cell, and didn't keep that symmetry.", "Against the structure on which the magnetic orders were first compared, the lowest one's relaxation strains the crystal by up to 9.4% and shifts atoms by up to 0.46 Å."]}, "run_times": {"this_property": ["r²SCAN+rVV10 single point, 13 runs (spin-polarised): from 12 s (18 atoms, 40 k-points) to 3.0 min (36 atoms, 24 k-points) on 16 vCPUs, summing to 10 min.", "UppASD, classical Heisenberg Monte Carlo temperature scan with the model's ground state (2 spins and 14 couplings per cell, supercells of some thousands of spins): 47 s on 16 vCPUs (AMD EPYC).", "Together these used 2.9 vCPU-hours."]}}